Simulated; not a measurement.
{"formula": "Cs3Ag2ScF9", "space_group": "P-3m1", "property": "plasma frequency and Fermi velocity", "method": {"name": "r²SCAN", "program": "The DFT code and BoltzTraP2 26.3.1", "known_error": "In our tests on 28 metals, its plasma frequencies missed the measured ones by 13% in the median and were mostly too high, most of all in the magnets Fe and FeSn, at 1.7 and 2.6 times the measured."}, "notes": ["BoltzTraP2 interpolated the bands from 231 irreducible k-points. The sums over the Fermi surface are at 300 K, without spin–orbit coupling. The plasma frequency is Drude's, unscreened. All electrons are taken to have one mean free path λ, which isn't calculated. Correlations that make electrons heavier are left out.", "These are the figures of the magnetic order that is given, and can change much with that order.", "The remaining notes are on the crystal's structure and ground state.", "Without a U, r²SCAN can turn an insulating oxide or halide with moments into a metal.", "r²SCAN can give a metal moments that are too large, or that the real one lacks, and can choose the wrong order."], "caution": "The crystal's structure or ground state is in some doubt; see the notes after the results.", "values": {"plasma_frequency_eV": 0.51, "rms_fermi_velocity_1e5_m_per_s": 0.92, "resistivity_times_mean_free_path_1e-16_ohm_m2": 211, "lowest_plasma_frequency_eV": 0.28, "highest_plasma_frequency_eV": 0.59, "resistivity_times_mean_free_path_along_best_axis_1e-16_ohm_m2": 170, "resistivity_times_mean_free_path_along_worst_axis_1e-16_ohm_m2": 410, "spin_polarisation_of_current_percent": -100}, "structure": {"cell": {"a": 6.294, "c": 7.761}, "sites": [["Cs", "1a", 0, 0, 0], ["Cs", "2d", "1/3", "2/3", 0.3188], ["Ag", "2d", "1/3", "2/3", 0.8296], ["Sc", "1b", 0, 0, 0.5], ["F", "3e", 0.5, 0, 0], ["F", "6i", 0.1525, 0.8475, 0.6493]], "relaxed_in": "r²SCAN", "starting_structure": "a calculated one from the Alexandria database"}, "ground_state": {"method": "r²SCAN", "program": "dft", "energy_above_hull_meV_per_atom": 16, "magnetic_order": "ferromagnetic", "kind_of_order_is_decided_in_this_method": false}, "notes_on_the_results": {"notes": ["The plasma frequency is 0.59 eV in the ab plane and 0.28 along c, with a root mean square of 0.51.", "The resistivity times λ is 170 × 10⁻¹⁶ Ω m² in the ab plane and 410 along c, with a harmonic mean of 211.", "The mean plasma frequency is 0.00 eV for the majority spin and 0.51 eV for the minority spin, which add in squares. In these sums the two spins have 0.00 and 0.21 states per eV and atom. With one relaxation time, the current's spin polarisation is 100%, in favour of the minority spin.", "The remaining notes are on the crystal's structure and ground state.", "The magnetic order is undecided, since the lowest states are too close to rank with confidence.", "The Ag ions lie on a symmetry axis and, by a rough count from the net moment, may have their d level partly filled. Uniform strains that split it led to no clearly lower state, but no run started from a Jahn–Teller distortion that alternates from ion to ion. So r²SCAN could have missed a gap that needs such a distortion, or an order of the orbitals or charges.", "The ground state's Fermi level lies about 0.2 eV below a gap of about 3.6 eV, with 1 hole between them for every 15 atoms."]}, "run_times": {"this_property": ["r²SCAN single point with band energies, 5 runs (15 atoms, 486 k-points, spin-polarised): from 25 s (bands at 38 k-points) to 38 s (bands at 320 k-points) on 16 vCPUs, summing to 2.6 min.", "BoltzTraP2, band interpolation and Boltzmann transport, 3 runs (15 atoms, 4 bands): from 2 s (38 irreducible k-points) to 3 s (101 irreducible k-points) on 4 vCPUs (AMD EPYC), summing to 7 s.", "Together these used 43 vCPU-minutes."]}}